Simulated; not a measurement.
{"formula": "CaLa3", "space_group": "R-3m", "property": "a calculation that gave no result", "of": {"calculation": "magnetocrystalline anisotropy", "settings": {"functional": "r2SCAN", "self-consistent": false}}, "method": {"name": "magnetocrystalline anisotropy, for the crystal as relaxed in r²SCAN", "program": "dft"}, "caution": "The crystal's structure or ground state is in some doubt; see the notes after the results.", "structure": {"cell": {"a": 3.797, "c": 37.762}, "sites": [["Ca", "3a", 0, 0, 0], ["La", "3b", 0, 0, 0.5], ["La", "6c", 0, 0, 0.2467]], "relaxed_in": "r²SCAN", "starting_structure": "a calculated one from the Alexandria database"}, "ground_state": {"method": "r²SCAN", "program": "dft", "energy_above_hull_meV_per_atom": 26, "magnetic_order": "antiferromagnetic"}, "notes_on_the_results": {"notes": ["The anisotropy is not settled, since the spins' response to spin–orbit coupling could not be solved.", "The remaining notes are on the crystal's structure and ground state.", "Only some starts reach its moments, and DFT often gives such a metal moments that the real one lacks, so this one's may not be real."]}, "run_times": {"this_calculation": ["r²SCAN single point with force-theorem magnetic anisotropy, stopped by an error, 2 runs (8 atoms, 169 k-points, spin-polarised): 50 to 93 s each on 16 vCPUs (AMD EPYC)."]}}